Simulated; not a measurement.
{"material": "amorphous SiO₂/largely crystalline HfO₂ with an oxide layer of 50% La and 50% Na, at 10.9×10¹⁴ cations/cm²", "family": "thinner and thicker dipole layers between amorphous silica and largely crystalline hafnia", "design": {"dopant": "Na", "codopant": "La", "share": 50, "cations": 12}, "added_cations_1e14_per_cm2": {"La": 5.44, "Na": 5.44}, "method": "Learned potentials made this structure. NEP89 quenched the two films, and PET-MAD relaxed them, and then, with every mass set to 25 u, melted the middle of the stack at 5000 K, held it at 3200 K for 4.5 ps, cooled it to 1400 K in 9 ps and then to 100 K, and relaxed it. r²SCAN at 500 eV (PAW, Γ point, dipole correction) then relaxed it for up to 12 steps, towards 0.12 eV/Å. Atoms tagged 0 stayed where the potentials put them, and those tagged 2 moved as one body. The undoped stacks' and crystalline oxides' values were calculated beforehand in the DFT code, with the same PAW files. A threshold shift is the vacuum step of a blank, which is the same stack with a layer of HfO₂, less this stack's. The blank's layer has as many cations as this one. What HSE06 adds to the blank is taken from a blank with eight. No cell was tested for whether bonds still join the silica to the hafnia.", "check_against_measurements": "At this dose the method failed its check. With La, Al and Y, mean shifts from the blank were 0.37 V off, where predicting no shift gives 0.29, though the three came out in the measured order. From the stack with no layer, which wasn't the check's zero, they were 0.20 V off. The measured values were interpolated or scaled from other doses, and the other elements and quantities are unchecked at this one. Measured with La alone, in other stacks: −55 mV for each 10¹⁴/cm² (Suarez-Segovia et al., IEEE Electron Device Letters), and −0.35 V from a cap of unknown dose (Sato et al., VLSI Symposium 2008). No measured shift was compared for Na.", "limits": "There is no silicon channel, gate metal or fixed charge, and the layer was put at the interface by hand. The potentials have no explicit long-range electrostatics. PET-MAD's energies favour large dipoles more than r²SCAN's do, so it probably exaggerates differences between layers. The slab's free faces can set its gap. The melt's height is fixed by an assumed volume for each oxide, which the added thickness mostly repeats.", "note": "This is one small glass. Its step scatters from glass to glass by 0.6 to 1.2 V, depending on the layer, so only the mean of many is a prediction. A state's shares are as the DFT code divides it among the atoms, and another division would give other shares.", "zero_of_the_shifts": "The blank only adds HfO₂ to HfO₂, which should shift nothing, yet its vacuum step lies 0.41 ± 0.05 V from that of the stack with no layer, for an unknown cause. So the zero of these shifts is unsure by about that much, and those from the blank were mostly more negative than the measured ones.", "threshold_shift_of_all_cells_V": {"mean": -1.613, "standard_error": 0.081, "cells": 126, "mean_from_the_stack_with_no_layer": -1.198}, "r2SCAN": {"vacuum_step_hafnia_less_silica_eV": 0.289, "slab_gap_eV": 3.734, "highest_filled_state_shares": {"Si": 0.0, "O": 0.94, "Hf": 0.06, "La": 0.0, "Na": 0.0}, "lowest_empty_state_shares": {"Si": 0.0, "O": 0.51, "Hf": 0.48, "La": 0.01, "Na": 0.0}, "threshold_shift_V": -0.932, "largest_force_left_eV_per_angstrom": 0.092, "dopants": {"La": {"effective_coordination_number": 4.99, "oxygen_bond_angstrom": 2.422, "share_of_its_oxygens_on_Si": 0.48, "share_of_its_oxygens_on_Hf": 0.48}, "Na": {"effective_coordination_number": 4.63, "oxygen_bond_angstrom": 2.382, "share_of_its_oxygens_on_Si": 0.61, "share_of_its_oxygens_on_Hf": 0.48}}, "Si_O_Si_bridges": 41, "oxygens_on_one_Si": 14, "O_O_bonds": 0}, "structure_from_the_learned_potentials": {"cell_angstrom": [10.5, 10.5, 30.0], "elements": "Si Si O O Si O Si O Si Si O O O O O O Si O O Si O O Si O O O O O Si O O O O Si O O Si Si O O Si O Si Si O O Si Si O O O O O O Si O O O O O O O Si O O Si O Si Si O O Si O O O O O O Hf O Hf O O O Hf O O O O O O O Hf O O Hf O O O Hf O Hf Hf Hf Hf O Hf O Hf Hf O Hf O O O O O Hf O O Hf Hf O O Hf Hf O O O O O O O O O Hf Hf O O O Hf O Hf Hf La O Na La O La O Na O Na O O Na O La O La O O Na La O Na O", "tags": "010100001110000111011110010011111110011000011100010101100011100111101110222111122111211111221222111121221221211221212112212121111211122211211112111111111111111111111111", "positions_angstrom": [[4.026, 0.804, 6.054], [8.516, 4.517, 9.41], [7.85, 9.579, 5.208], [7.952, 5.97, 9.737], [6.425, 9.243, 5.965], [7.815, 1.216, 8.422], [9.622, 6.257, 5.883], [5.628, 2.714, 8.701], [4.487, 7.829, 12.015], [2.708, 2.425, 10.678], [1.596, 5.793, 12.013], [0.784, 2.546, 5.363], [5.471, 4.987, 5.414], [0.204, 5.222, 5.182], [9.85, 6.064, 7.502], [5.902, 7.755, 9.53], [7.24, 2.634, 8.836], [1.94, 9.854, 9.392], [6.724, 6.075, 7.475], [6.478, 6.405, 9.073], [10.123, 4.491, 9.559], [3.595, 3.717, 10.207], [1.756, 5.154, 13.516], [9.876, 7.841, 5.536], [8.093, 5.905, 5.373], [4.66, 9.419, 11.583], [2.8, 4.302, 5.302], [1.184, 4.244, 7.375], [6.932, 2.733, 14.989], [7.872, 3.231, 10.284], [1.645, 6.021, 9.246], [2.145, 1.937, 9.22], [5.996, 7.227, 12.382], [4.663, 4.019, 9.021], [5.571, 5.155, 9.66], [3.598, 0.368, 7.587], [8.024, 10.09, 8.331], [2.002, 6.645, 10.721], [3.697, 7.676, 13.391], [4.524, 2.376, 5.898], [1.084, 0.961, 5.666], [5.212, 10.276, 5.581], [9.383, 9.387, 5.778], [8.634, 9.795, 11.343], [3.144, 4.324, 13.614], [3.824, 1.292, 11.164], [1.238, 4.073, 5.764], [2.177, 0.593, 8.376], [4.113, 4.438, 7.555], [6.84, 9.033, 14.344], [6.049, 7.687, 5.567], [3.565, 7.093, 10.848], [2.629, 0.649, 5.185], [8.073, 9.541, 9.831], [7.233, 7.86, 13.341], [6.734, 9.429, 7.568], [9.28, 9.691, 7.383], [1.032, 0.646, 7.254], [8.012, 3.811, 7.997], [1.576, 2.538, 11.766], [0.972, 7.9, 10.8], [10.432, 10.447, 5.084], [4.257, 4.004, 5.997], [8.12, 0.575, 12.121], [7.297, 1.184, 15.22], [1.154, 9.48, 10.778], [10.223, 10.143, 11.034], [0.467, 5.274, 8.396], [3.588, 0.026, 12.163], [8.412, 8.435, 12.283], [2.082, 9.929, 12.02], [6.55, 6.152, 5.88], [5.553, 9.838, 24.104], [8.018, 8.419, 22.761], [3.003, 9.962, 24.217], [2.708, 0.397, 16.393], [9.012, 5.393, 19.503], [0.293, 1.317, 22.251], [1.146, 5.331, 16.616], [0.026, 9.99, 24.26], [9.854, 1.415, 23.907], [1.037, 10.025, 20.553], [0.288, 8.156, 22.202], [3.134, 5.592, 17.526], [9.622, 4.753, 23.774], [7.478, 0.103, 20.502], [0.501, 10.007, 18.165], [0.193, 4.696, 22.035], [4.373, 6.335, 19.671], [8.527, 10.255, 17.702], [3.114, 6.619, 24.145], [8.043, 4.567, 22.59], [1.025, 8.194, 19.61], [0.618, 3.078, 24.054], [8.487, 6.445, 24.235], [6.774, 10.023, 22.534], [9.742, 2.107, 19.402], [0.002, 1.562, 14.225], [5.456, 5.012, 22.092], [2.764, 4.924, 19.505], [5.582, 1.363, 22.298], [4.611, 8.46, 20.054], [4.258, 8.301, 23.655], [1.948, 3.074, 22.528], [9.896, 8.725, 16.996], [2.77, 8.328, 22.241], [1.659, 10.025, 22.611], [5.66, 1.219, 18.082], [4.31, 1.115, 23.908], [9.418, 0.153, 19.46], [6.592, 5.601, 18.175], [9.68, 8.094, 23.812], [0.427, 6.505, 24.116], [5.415, 8.45, 21.948], [2.848, 4.866, 22.3], [1.772, 3.3, 20.466], [5.835, 1.805, 24.916], [5.955, 4.789, 20.098], [2.905, 8.676, 19.019], [8.705, 3.025, 24.616], [6.984, 6.393, 22.717], [10.269, 3.942, 20.043], [8.093, 0.935, 23.186], [4.471, 10.464, 20.171], [4.377, 5.002, 23.809], [4.843, 6.686, 17.42], [7.787, 6.535, 14.157], [0.92, 4.663, 18.589], [5.639, 5.824, 15.767], [3.534, 3.079, 23.978], [0.72, 7.366, 17.692], [6.929, 6.618, 20.724], [5.309, 2.967, 14.914], [5.606, 6.831, 24.091], [2.788, 1.21, 22.386], [1.741, 6.529, 22.546], [5.968, 1.38, 20.001], [9.399, 8.416, 19.542], [6.066, 4.358, 24.595], [1.698, 6.479, 20.454], [7.763, 5.673, 16.084], [1.534, 3.453, 16.3], [7.994, 7.02, 19.098], [6.895, 2.872, 23.676], [2.594, 0.602, 18.56], [1.697, 6.244, 14.771], [9.731, 2.703, 16.263], [5.338, 4.919, 13.618], [0.444, 4.251, 13.683], [2.178, 2.152, 14.573], [3.79, 0.305, 13.711], [4.878, 9.541, 9.199], [7.482, 3.43, 13.611], [10.063, 6.858, 13.904], [0.033, 8.874, 15.205], [4.442, 8.333, 16.445], [9.009, 10.388, 14.28], [4.391, 3.66, 19.458], [2.622, 8.879, 15.097], [9.708, 5.37, 16.148], [6.332, 9.985, 16.646], [6.918, 3.106, 20.297], [8.178, 7.5, 17.05], [5.242, 3.321, 17.191], [9.667, 2.64, 12.515], [6.002, 8.235, 18.652], [6.187, 0.499, 13.279], [7.516, 3.65, 16.231]]}, "structure_after_r2SCAN": {"cell_angstrom": [10.5, 10.5, 30.0], "elements": "Si Si O O Si O Si O Si Si O O O O O O Si O O Si O O Si O O O O O Si O O O O Si O O Si Si O O Si O Si Si O O Si Si O O O O O O Si O O O O O O O Si O O Si O Si Si O O Si O O O O O O Hf O Hf O O O Hf O O O O O O O Hf O O Hf O O O Hf O Hf Hf Hf Hf O Hf O Hf Hf O Hf O O O O O Hf O O Hf Hf O O Hf Hf O O O O O O O O O Hf Hf O O O Hf O Hf Hf La O Na La O La O Na O Na O O Na O La O La O O Na La O Na O", "tags": "010100001110000111011110010011111110011000011100010101100011100111101110222111122111211111221222111121221221211221212112212121111211122211211112111111111111111111111111", "positions_angstrom": [[4.026, 0.804, 6.054], [8.532, 4.507, 9.385], [7.85, 9.579, 5.208], [7.972, 5.96, 9.719], [6.425, 9.243, 5.965], [7.815, 1.216, 8.422], [9.622, 6.257, 5.883], [5.628, 2.714, 8.701], [4.682, 7.833, 11.638], [2.705, 2.429, 10.653], [1.907, 5.701, 11.75], [0.784, 2.546, 5.363], [5.471, 4.987, 5.414], [0.204, 5.222, 5.182], [9.85, 6.064, 7.502], [5.935, 7.746, 9.568], [7.239, 2.634, 8.826], [2.011, 9.812, 9.348], [6.724, 6.075, 7.475], [6.501, 6.394, 9.08], [10.138, 4.488, 9.556], [3.572, 3.731, 10.168], [1.778, 5.173, 13.292], [9.876, 7.841, 5.536], [8.093, 5.905, 5.373], [4.78, 9.467, 11.34], [2.8, 4.302, 5.302], [1.184, 4.244, 7.375], [6.86, 2.795, 14.754], [7.865, 3.243, 10.258], [1.644, 6.12, 9.096], [2.108, 1.938, 9.206], [6.166, 7.239, 12.129], [4.667, 4.016, 9.016], [5.572, 5.159, 9.655], [3.598, 0.368, 7.587], [8.024, 10.09, 8.331], [2.103, 6.705, 10.55], [3.853, 7.569, 12.994], [4.524, 2.376, 5.898], [1.084, 0.961, 5.666], [5.212, 10.276, 5.581], [9.383, 9.387, 5.778], [8.747, 9.817, 11.261], [3.084, 4.249, 13.51], [3.86, 1.321, 11.074], [1.238, 4.073, 5.764], [2.177, 0.593, 8.376], [4.113, 4.438, 7.555], [6.883, 9.051, 14.099], [6.049, 7.687, 5.567], [3.622, 7.26, 10.467], [2.629, 0.649, 5.185], [8.118, 9.5, 9.794], [7.338, 7.861, 13.151], [6.734, 9.429, 7.568], [9.28, 9.691, 7.383], [1.032, 0.646, 7.254], [8.021, 3.802, 7.973], [1.592, 2.502, 11.754], [1.011, 7.885, 10.83], [10.432, 10.447, 5.084], [4.257, 4.004, 5.997], [8.219, 0.616, 11.98], [7.218, 1.241, 14.885], [1.228, 9.462, 10.745], [10.317, 10.168, 10.907], [0.467, 5.274, 8.396], [3.712, 0.007, 12.022], [8.576, 8.453, 12.172], [2.187, 9.919, 11.963], [6.55, 6.152, 5.88], [5.719, 9.944, 23.709], [8.184, 8.525, 22.366], [3.169, 10.068, 23.822], [2.775, 0.355, 16.096], [9.142, 5.5, 19.195], [0.445, 1.435, 21.847], [1.208, 5.357, 16.36], [0.192, 10.095, 23.865], [10.02, 1.521, 23.512], [1.448, 10.089, 20.198], [0.435, 8.248, 21.782], [3.265, 5.57, 17.231], [9.787, 4.858, 23.379], [7.48, 0.243, 20.057], [0.511, 10.063, 17.864], [0.359, 4.785, 21.639], [4.515, 6.378, 19.343], [8.531, 10.321, 17.165], [3.28, 6.725, 23.75], [8.208, 4.673, 22.195], [1.125, 8.319, 19.27], [0.784, 3.184, 23.658], [8.653, 6.551, 23.84], [6.94, 10.129, 22.139], [9.844, 2.183, 18.904], [-0.02, 1.696, 14.15], [5.638, 5.073, 21.72], [2.898, 4.995, 19.215], [5.748, 1.469, 21.903], [4.685, 8.556, 19.692], [4.423, 8.407, 23.26], [2.113, 3.18, 22.133], [9.989, 8.769, 16.611], [2.936, 8.434, 21.846], [1.825, 10.131, 22.216], [5.586, 1.344, 17.73], [4.475, 1.221, 23.513], [9.278, 0.266, 18.909], [6.725, 5.682, 17.839], [9.846, 8.2, 23.417], [0.593, 6.611, 23.721], [5.573, 8.567, 21.554], [3.014, 4.972, 21.905], [1.897, 3.329, 20.074], [6.001, 1.911, 24.52], [6.139, 4.858, 19.739], [3.018, 8.677, 18.591], [8.871, 3.131, 24.221], [7.149, 6.499, 22.322], [10.357, 3.987, 19.686], [8.259, 1.041, 22.791], [4.517, 10.544, 19.805], [4.543, 5.108, 23.414], [4.926, 6.741, 17.121], [7.908, 6.553, 13.94], [1.025, 4.792, 18.325], [5.716, 5.856, 15.485], [3.7, 3.185, 23.583], [0.802, 7.433, 17.332], [7.054, 6.717, 20.348], [5.24, 3.025, 14.68], [5.772, 6.937, 23.696], [2.953, 1.316, 21.991], [1.907, 6.635, 22.151], [5.922, 1.579, 19.638], [9.45, 8.584, 19.22], [6.232, 4.464, 24.2], [1.857, 6.598, 20.074], [7.843, 5.643, 15.821], [1.638, 3.477, 16.081], [8.136, 7.116, 18.745], [7.061, 2.978, 23.281], [2.628, 0.706, 18.291], [1.763, 6.308, 14.511], [9.726, 2.739, 16.185], [5.26, 5.001, 13.394], [0.314, 4.533, 13.35], [2.255, 2.078, 14.428], [3.988, 0.24, 13.559], [4.748, 9.385, 9.002], [7.405, 3.555, 13.403], [10.128, 6.948, 13.502], [0.133, 8.904, 14.828], [4.478, 8.313, 16.057], [9.011, 10.49, 14.173], [4.557, 3.657, 19.23], [2.684, 8.797, 14.753], [9.766, 5.242, 15.985], [6.194, 10.086, 16.277], [7.111, 3.176, 19.909], [8.344, 7.499, 16.711], [5.091, 3.447, 16.874], [9.638, 2.738, 12.458], [6.06, 8.321, 18.264], [6.27, 0.521, 12.981], [7.486, 3.637, 16.018]]}, "run_times": ["melt and quench of 2 cells with the learned potential PET-MAD, 64 runs (168 atoms): 3,001 to 10,819 s each on 4 vCPUs (AMD EPYC, Intel Xeon).", "r²SCAN relaxation, 126 runs (168 atoms): 140 to 1,086 s each on 16 vCPUs (AMD EPYC, Intel Xeon).", "HSE06 single point, 4 runs (168 atoms): 629 to 934 s each on 16 vCPUs (AMD EPYC, Intel Xeon)."]}